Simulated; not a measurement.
{"formula": "CaMgS2", "space_group": "Cmcm", "property": "refractive index and optical absorption", "method": {"name": "r²SCAN by independent particles, moved to HSE06's gap, without excitons, local fields, phonons or spin–orbit coupling", "program": "dft", "known_error": "In our tests on 54 crystals with direct gaps over 1.2 eV, it missed the refractive index measured below the gap by 3% on average, while Abbe numbers were about a quarter too high, and absorption near the edge was often only half the measured."}, "notes": ["The onsets share the error of HSE06's gap. In our tests on 150 semiconductors to which it gave 1 to 4 eV, HSE06 missed the measured gap by 0.3 eV on average, and was up to about 1 eV too narrow in ionic ones.", "The remaining notes are on the crystal's structure and ground state.", "The gap in r²SCAN is typically 20 to 30% too narrow, by our tests."], "caution": "The crystal's structure or ground state is in some doubt; see the notes after the results.", "values": {"refractive_index_at_long_wavelengths": 2.11, "electronic_permittivity": 4.45, "refractive_index_at_589_nm": 2.18, "refractive_index_at_589_nm_by_polarisation": {"along a": 2.16, "along b": 2.18, "along c": 2.22}, "birefringence_at_long_wavelengths": 0.049, "birefringence_at_589_nm": 0.058, "abbe_number": 21, "onset_of_direct_absorption_at_1_per_μm_eV": 4.32, "onset_above_band_gap_eV": 0.32, "onset_of_direct_absorption_at_10_per_μm_eV": 4.8, "direct_absorption_at_589_nm_per_μm": 0, "efficiency_of_an_ideal_solar_cell_0.5_μm_thick_by_direct_absorption_percent": 0.0}, "structure": {"cell": {"a": 4.065, "b": 15.87, "c": 5.525}, "sites": [["Ca", "4c", 0, 0.1842, 0.25], ["Mg", "4c", 0, 0.42, 0.25], ["S", "4c", 0, 0.572, 0.25], ["S", "4c", 0, 0.8201, 0.25]], "relaxed_in": "r²SCAN", "starting_structure": "a calculated one from the Alexandria database"}, "ground_state": {"method": "r²SCAN", "program": "dft", "energy_above_hull_meV_per_atom": 96, "magnetic_order": "none"}, "notes_on_the_results": {"notes": ["Every transition is moved up by 0.51 eV, which makes the least direct gap 4.07 eV, as in HSE06. The band gap in HSE06 is 4.00 eV, and without phonons nothing is absorbed between the two.", "The transition across r²SCAN's least direct gap, at Γ, is forbidden or nearly so: its Kane energy 2|p|²/m is under 0.01 eV. The first transition at that point whose mean Kane energy is 1 eV or more lies 0.21 eV higher.", "Some polarisation reaches 1 per μm at 4.23 eV, and at 4.65 eV all of them do, a spread of 0.41 eV. By axis, it is first reached at 4.45 eV along a, 4.65 eV along b and 4.23 eV along c.", "Up to 11 eV, the mean ε₂, smoothed by 0.1 eV, has a peak of 9.0 at 7.5 eV.", "The remaining notes are on the crystal's structure and ground state.", "Another structure of this formula, one from the Materials Project in space group R-3m, lies 67 meV per atom below the crystal."]}, "run_times": {"this_property": ["HSE06 single point with band energies (8 atoms, 36 k-points, bands at 6 k-points): 8 s on 16 vCPUs (Intel Xeon).", "r²SCAN single point with independent-particle optics (8 atoms, 135 k-points, 76 bands, k·p interpolation between the k-points): 32 s on 4 vCPUs (Intel Xeon).", "r²SCAN single point with independent-particle optics (8 atoms, 135 k-points, 1 k-point for the optics, 28 empty bands): 11 s on 4 vCPUs (Intel Xeon).", "Together these used 5.0 vCPU-minutes."]}}